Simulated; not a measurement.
{"formula": "PrCrO3", "space_group": "Pnma", "property": "magnetic ordering temperature, exchange couplings and magnons", "method": {"name": "r²SCAN linear response, with a classical Monte Carlo", "program": "Our DFT code and UppASD 6.0.2", "known_error": "On insulators it came within a fifth of the measured ordering temperature for 10 of 16 in our first test, but within a quarter for only 3 of 11 in a second, where it gave 0.5 to 5 times the measured one."}, "notes": ["The spins are turned slightly, with all the electrons free to relax, and the energy is mapped on E = −Σ J e·e over pairs of unit vectors, so a positive J favours parallel spins.", "The magnons are from linear spin-wave theory without anisotropy.", "The response is on a k-mesh of 96 points, with 212 empty bands and a smearing of 0.05 eV.", "The response leaves out the U with which the crystal was relaxed.", "The Curie–Weiss temperature is much rougher than an ordering temperature, and can have the wrong sign where couplings compete.", "A coupling's neighbours are the number of such pairs that an atom of its first site has, on average.", "With the same couplings, quantum spins S would have mean-field and Curie–Weiss temperatures (S + 1)/S times as large as these classical ones.", "For Cr, Mn, Fe and Ni, r²SCAN's couplings are about 1.1 to 1.7 times too strong (judging by Alaei et al., arXiv:2504.15764). Classical spins order too low, which partly hides that in the temperature.", "The remaining notes are on the crystal's structure and ground state.", "Pr is calculated as trivalent, with its 4f electrons held in the core, so their moment and levels are left out. Its PAW file is pslibrary's, regenerated with an added f projector that was set by agreement with VASP.", "Pr's filled 4f level can really lie above the anions' bands, and narrow the gap greatly.", "In our tests on oxides, the gap in r²SCAN with a U missed measured ones by 0.5 eV on average, and was about as often too wide as too narrow.", "r²SCAN+U can choose the wrong magnetic order, or give one to a crystal that really has none."], "values": {"neel_temperature_without_4f_moments_K": 186, "mean_field_temperature_without_4f_moments_K": 260, "curie_weiss_temperature_without_4f_moments_K": -279, "model_keeps_the_order": true, "magnon_bandwidth_meV": 47, "fastest_magnon_speed_km_per_s": 16, "mean_spins_with_what_they_induce_μB": {"Cr": 2.93}, "chief_couplings": [{"pair": "Cr–Cr", "distance_Å": 3.88, "neighbours": 6, "spins": "opposed", "J_meV": -11.6}, {"pair": "Cr–Cr", "distance_Å": 5.48, "neighbours": 8, "spins": "parallel", "J_meV": -0.29}, {"pair": "Cr–Cr", "distance_Å": 5.48, "neighbours": 2, "spins": "parallel", "J_meV": -0.15}, {"pair": "Cr–Cr", "distance_Å": 5.51, "neighbours": 2, "spins": "parallel", "J_meV": -0.47}]}, "structure": {"cell": {"a": 5.507, "b": 7.748, "c": 5.474}, "sites": [["Pr", "4c", 0.0376, 0.25, 0.4914], ["Cr", "4a", 0, 0, 0], ["O", "4c", 0.4855, 0.25, 0.5748], ["O", "8d", 0.2165, 0.5403, 0.7163]], "relaxed_in": "r²SCAN+U (U = 1 eV on Cr)", "starting_structure": "a calculated one from the Materials Project"}, "measured": ["The measured magnetic order of its Cr atoms is antiferromagnetic, in a G-type pattern, at 10 K, by neutron diffraction, on a powder (Bull et al., Philosophical Transactions of the Royal Society A, 2023).", "The measured Néel temperature of its Cr atoms is 239 K, by magnetometry, on a powder (Schmidt et al., arXiv:1409.5607, 2014).", "A real order can be non-collinear, or repeat over a longer distance than any of the few arrangements that are calculated."], "ground_state": {"method": "r²SCAN+U", "program": "our DFT code", "energy_above_hull_meV_per_atom": 0, "magnetic_order_without_4f_moments": "antiferromagnetic"}, "notes_on_the_results": {"notes": ["In this calculation it is an insulator. The 4f spins of Pr are left out, since those electrons are held in the core. So these results are for the other spins alone. In the real crystal the 4f spins couple to those, which can change the order, its temperature and its magnons, most where the other spins' own couplings are weak.", "All of one atom's couplings add up to: Cr +67.2 meV. In such a sum each counts as positive where it favours this order. The model fades them out between 7 and 14 Å, and each sum is of the faded ones, though the chief couplings are given whole. In the model, parallel spins lie 70 meV per spin above this order, with the structure held.", "In the model this order is stable against every small turn, so no spiral, canting or other order lies lower."]}, "run_times": {"this_property": ["Our DFT code, r²SCAN single point (20 atoms, 72 k-points, spin-polarised, light settings): 8 s on 16 vCPUs (AMD EPYC).", "Our DFT code, r²SCAN single point with exchange couplings (20 atoms, 96 k-points, spin-polarised): 5.1 min on 16 vCPUs (AMD EPYC).", "UppASD, classical Heisenberg Monte Carlo temperature scan with the model's ground state and spin waves (4 spins and 396 couplings per cell, supercells of some thousands of spins): 29 s on 16 vCPUs (AMD EPYC).", "Together these used 91 vCPU-minutes."]}}